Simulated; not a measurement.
{"formula": "BaMg11Zn", "space_group": "C2/m", "property": "orbital make-up of the electronic states", "method": {"name": "r²SCAN, with Löwdin's projections of the states", "program": "our DFT code", "known_error": "In our tests on 61 crystals, our DFT code and VASP agreed within 0.05 eV on a centre and 1 point on a share nine times in ten, but another choice of orbitals often changes a share by 10 to 60% of itself, and typically moves a centre by 0.1 eV, or by 0.3 for an early metal's d and 0.7 for a metal's p."}, "notes": ["Our DFT code projects the states on free atoms' orbitals, made orthogonal by Löwdin's method, and our own script averages over energy, so counts and shares are approximate.", "A shell's centre is the mean energy of the middle 80% of its filled states, over all its element's atoms, and its marks are the means around their 10% and 90% points. Its count includes its share of the bonds, so a formally empty shell has one too.", "In our tests against measurement (in arXiv:1505.05245 and arXiv:2007.11150), r²SCAN put the d states of Zn and Cd 1.6 to 3.2 eV too high.", "Energies are from the Fermi level, and states are counted down to −17 eV. A shell may have gaps between its marks, so its centre is a mean and needn't be a level. Weight in a distant band can pull a mark far out, and the centre too.", "Densities of states are of both spins, and are converged to about 5%, except beside narrow peaks and in dips. Those at the Fermi level are averaged over about 0.1 eV, so beside a steep edge they take in its tail.", "The empty d shell of Ba is projected on for the shares, and not for the counts.", "The d shell of Ba is wide enough to take in part of the neighbours' states, so its weight at the Fermi level can be too high.", "These states are calculated without spin–orbit coupling, which would split Ba 5p."], "caution": "Some of these results are doubtful; see the notes after them.", "structure": {"cell": {"a": 5.786, "b": 14.805, "c": 7.874, "beta": 109.79}, "sites": [["Ba", "2a", 0, 0, 0], ["Mg", "2c", 0, 0, 0.5], ["Mg", "4e", 0.25, 0.25, 0], ["Mg", "8j", 0.1023, 0.3915, 0.2304], ["Mg", "8j", 0.1727, 0.1767, 0.3593], ["Zn", "2d", 0, 0.5, 0.5]], "relaxed_in": "r²SCAN", "starting_structure": "a calculated one from the Alexandria database"}, "values": {"filled_shells": {"Ba 5p": {"electrons_per_atom": 6.0, "centre_eV": -13.68, "lower_mark_eV": -13.7, "upper_mark_eV": -13.6}, "Zn 3d": {"electrons_per_atom": 10.0, "centre_eV": -7.39, "lower_mark_eV": -7.4, "upper_mark_eV": -7.3}}, "states_at_the_fermi_level_per_eV_per_atom": 0.37, "mean_states_per_eV_per_atom_in_ranges_from_the_fermi_level": {"−1.5 to 0 eV": 0.45, "−0.3 to 0 eV": 0.4, "0 to 0.3 eV": 0.42, "0 to 1.5 eV": 0.4}, "shares_at_the_fermi_level_percent": {"Ba 5d": 23, "the rest": 77}, "states_at_the_fermi_level_per_eV_per_atom_of_its_element": {"Ba 5d": 1.09, "Zn 3d": 0.003}}, "ground_state": {"method": "r²SCAN", "program": "our DFT code", "energy_above_hull_meV_per_atom": 19, "magnetic_order": "none"}, "notes_on_the_results": {"notes": ["Within 1.5 eV of the Fermi level the density of states, per eV and atom and averaged over about 0.1 eV, is highest (0.53) at −0.40 eV. Within 1.5 eV of the Fermi level it is lowest (0.30) at +0.60 eV.", "The rest of the states lies in shells that aren't named, such as most elements' outer s, or in no orbital, as between the atoms. At the Fermi level it is so large that the named shells are a poor description. Most metals' empty p shells aren't projected on, so their neighbours' counts and shares take in part of that weight."]}, "run_times": {"this_property": ["Our DFT code, r²SCAN single point with density of states, 2 runs (13 atoms, 245 k-points, 1,521-point k-mesh for the density of states): 59 to 60 s each on 16 vCPUs (AMD EPYC).", "Of these, the runs added for the analysis of the shells (methods run: r²SCAN) used 16 vCPU-minutes.", "Of these, the runs added for the analysis of the Fermi level (methods run: r²SCAN) used 16 vCPU-minutes.", "A calculation may also rest on runs that weren't added for it."]}}